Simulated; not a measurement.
{"formula": "C16H14O5", "space_group": "P-1", "property": "relaxed structure and formation energy", "method": {"name": "r²SCAN+rVV10", "program": "dft", "known_error": "On molecular and organic crystals with hydrogen in our tests, none with a Hubbard U, it put 14 formation energies 0.1 eV per atom below their measured enthalpies, and made volumes 5% too small, on average. Its competing phases and elements may have used any of our builds. Put on one zero, their energies agreed within 0.13 meV per atom in nine of ten, but about one magnetic run in fifty ended in another state."}, "notes": ["The hull is built from a list of measured and predicted phases of these elements, in the same method. Most of those were relaxed by a learned potential and then loosely by DFT, which in a few left the potential's cell as it was.", "The formation energy leaves out zero-point energy, which matters with so much hydrogen.", "The cohesive energy is relative to free atoms, and not to free molecules.", "An organic compound can lie far above the hull and still keep, since its bonds change only over high barriers.", "The groups are judged by their atoms' distances, and leave out bonds to metals.", "A label such as C1 counts that element's sites, in the structure's order.", "The formation energy is relative to graphite, H₂ molecules and O₂ molecules.", "Our list of phases has no other structure of this formula, so none was compared."], "caution": "Some of these results are doubtful; see the notes after them.", "values": {"formation_energy_eV_per_atom": -0.229, "energy_above_hull_meV_per_atom": 265, "cohesive_energy_eV_per_atom": 5.09, "band_gap_eV": 1.82, "gap_is_direct": false, "least_direct_gap_eV": 1.94, "density_g_per_cm3": 1.51, "volume_Å3_per_atom": 8.99, "magnetic_order": "none", "covalent_groups_of_non_metals_per_formula_unit": {"C16H14O5": 1}, "dimensions_of_bonding": 0, "is_polar": false, "nearest_neighbours_Å": {"H–O": 0.99, "C–H": 1.08, "C–O": 1.23, "C–C": 1.35}, "neighbours": {"C1, C5, C9, C14 and C15": "1 O at 1.23 to 1.34 Å and 2 C at 1.37 to 1.50 Å", "C2 and C16": "3 C at 1.38 to 1.46 Å", "C3, C4, C6, C8, C10, C11 and C13": "1 H at 1.08 to 1.09 Å and 2 C at 1.35 to 1.45 Å (C–C–C 120 to 126°)", "C7 and C12": "3 H at 1.09 Å and 1 O at 1.44 to 1.45 Å", "H1, H2, H3, H4, H5, H7, H8, H9, H10, H11, H12, H13 and H14": "1 C at 1.08 to 1.09 Å", "H6": "1 O at 0.99 Å, facing 1 O at 1.75 Å (O–H···O 149°)", "O1 and O4": "2 C at 1.32 to 1.45 Å (119 to 120° apart)", "O2 and O5": "1 C at 1.23 to 1.24 Å", "O3": "1 H at 0.99 Å and 1 C at 1.34 Å"}, "lowest_mixture_of_other_formulas": [{"formula": "H2O", "space_group": "R-3", "share_of_atoms": 0.429, "formation_energy_eV_per_atom": -1.067, "structure_is_from": "the Materials Project"}, {"formula": "C", "share_of_atoms": 0.429}, {"formula": "CH4", "space_group": "I-43m", "share_of_atoms": 0.143, "formation_energy_eV_per_atom": -0.258, "structure_is_from": "the Materials Project"}], "energy_above_that_mixture_meV_per_atom": 265}, "structure": {"cell": {"a": 5.252, "b": 11.132, "c": 11.495, "alpha": 72.7, "beta": 84.35, "gamma": 79}, "sites": [["C", "2i", 0.0165, 0.1209, 0.2278], ["C", "2i", 0.0425, 0.428, 0.7057], ["C", "2i", 0.0939, 0.3123, 0.4173], ["C", "2i", 0.1025, 0.2941, 0.7718], ["C", "2i", 0.1296, 0.2035, 0.1324], ["C", "2i", 0.1454, 0.6197, 0.5566], ["C", "2i", 0.1922, 0.6086, 0.8988], ["C", "2i", 0.1973, 0.502, 0.2686], ["C", "2i", 0.1931, 0.9941, 0.2609], ["C", "2i", 0.2134, 0.4916, 0.6172], ["C", "2i", 0.2648, 0.3732, 0.3293], ["C", "2i", 0.3018, 0.9327, 0.6087], ["C", "2i", 0.3226, 0.2127, 0.7589], ["C", "2i", 0.363, 0.0822, 0.8318], ["C", "2i", 0.3859, 0.1367, 0.0999], ["C", "2i", 0.4194, 0.0064, 0.1771], ["H", "2i", 0.0461, 0.7427, 0.1616], ["H", "2i", 0.1431, 0.2122, 0.4671], ["H", "2i", 0.183, 0.9334, 0.5358], ["H", "2i", 0.196, 0.6084, 0.804], ["H", "2i", 0.2049, 0.5116, 0.9583], ["H", "2i", 0.2271, 0.9548, 0.9585], ["H", "2i", 0.2763, 0.6692, 0.4882], ["H", "2i", 0.296, 0.0288, 0.6147], ["H", "2i", 0.3303, 0.5505, 0.2002], ["H", "2i", 0.3481, 0.6531, 0.9147], ["H", "2i", 0.4005, 0.4401, 0.5964], ["H", "2i", 0.4506, 0.321, 0.3079], ["H", "2i", 0.4805, 0.241, 0.6948], ["H", "2i", 0.5005, 0.889, 0.5926], ["O", "2i", 0.0552, 0.3238, 0.0689], ["O", "2i", 0.1502, 0.9008, 0.3446], ["O", "2i", 0.1743, 0.0465, 0.9147], ["O", "2i", 0.2201, 0.8508, 0.723], ["O", "2i", 0.4562, 0.8148, 0.9789]], "relaxed_in": "r²SCAN+rVV10", "before_relaxation": {"source": "a measured one from the Crystallography Open Database", "space_group": "P-1", "cell": {"a": 5.405, "b": 11.273, "c": 11.644, "alpha": 72.07, "beta": 83.09, "gamma": 77.76}, "sites": [["C", "2i", 0.0196, 0.1217, 0.2246], ["C", "2i", 0.0432, 0.4254, 0.7066], ["C", "2i", 0.0961, 0.3171, 0.4164], ["C", "2i", 0.1065, 0.2905, 0.773], ["C", "2i", 0.1296, 0.2037, 0.1318], ["C", "2i", 0.1391, 0.6158, 0.558], ["C", "2i", 0.1901, 0.6084, 0.8997], ["C", "2i", 0.1921, 0.5057, 0.2678], ["C", "2i", 0.1949, 0.9952, 0.2583], ["C", "2i", 0.2093, 0.4887, 0.6186], ["C", "2i", 0.2616, 0.3779, 0.3287], ["C", "2i", 0.2894, 0.9269, 0.609], ["C", "2i", 0.3218, 0.2099, 0.7597], ["C", "2i", 0.3647, 0.0789, 0.8323], ["C", "2i", 0.3843, 0.1391, 0.0987], ["C", "2i", 0.4209, 0.0087, 0.1763], ["H", "2i", 0.0179, 0.7434, 0.1683], ["H", "2i", 0.1438, 0.2298, 0.4588], ["H", "2i", 0.1761, 0.924, 0.5506], ["H", "2i", 0.1943, 0.6088, 0.8152], ["H", "2i", 0.2173, 0.5206, 0.952], ["H", "2i", 0.223, 0.9631, 0.954], ["H", "2i", 0.253, 0.6575, 0.4982], ["H", "2i", 0.2757, 0.0148, 0.6094], ["H", "2i", 0.3065, 0.5468, 0.2078], ["H", "2i", 0.324, 0.6504, 0.9097], ["H", "2i", 0.3715, 0.4439, 0.6005], ["H", "2i", 0.4224, 0.332, 0.3103], ["H", "2i", 0.4496, 0.2399, 0.7009], ["H", "2i", 0.4646, 0.8934, 0.5861], ["O", "2i", 0.0543, 0.3246, 0.0673], ["O", "2i", 0.1515, 0.9018, 0.3398], ["O", "2i", 0.1762, 0.0446, 0.9145], ["O", "2i", 0.2189, 0.8513, 0.7275], ["O", "2i", 0.4633, 0.8122, 0.9798]]}}, "measured": ["Measured at 100 K: a = 5.405 Å, b = 11.273 Å, c = 11.644 Å, α = 72.07°, β = 83.09° and γ = 77.76° (Hosseinzadeh et al., Acta Crystallographica E, 2012; COD 2233598). The relaxed volume is 4.5% smaller. In the measured cell, the relaxed fractional coordinates put every atom but H within 0.11 Å of its measured place, and every H within 0.24 Å. A measured place of H is often rough, above all where it was found with X-rays, which hardly see H and put it too near the atom that it is bonded to."], "notes_on_the_results": {"notes": ["DFT reaches this structure both by itself and after a learned potential has taken the relaxation's first steps. No distortion of lower symmetry was looked for, except any that an order of spins or orbitals brings, so the crystal may be unstable against one.", "The strongest bonds, judged by their lengths, form separate C₁₆H₁₄O₅ groups, and the shortest contact between those is H–H at 2.16 Å. Between atoms other than H it is O–O at 2.66 Å.", "No moments survive from a start with parallel spins.", "The band gap is indirect, from the zone-boundary point k = (0, 0, 0.5) to the zone-boundary point k = (0.5, 0.5, 0). The least direct gap lies at a point near k = (0.48, 0.54, 0.23). Here k is in the reciprocal axes of the conventional cell.", "In our tests on crystals of molecules, so narrow a gap in r²SCAN+rVV10 was typically 25 to 40% narrower than HSE06's, which may itself be too narrow."]}, "run_times": {"relaxation_and_ground_state": ["The learned potential PET-MAD, first guess at the structure, which DFT may not use (70 atoms): 70 s on 4 vCPUs (AMD EPYC).", "r²SCAN+rVV10 single point, 2 runs (70 atoms, 16 k-points, spin-polarised): 25 to 49 s each on 16 vCPUs (Intel Xeon).", "r²SCAN+rVV10 relaxation, 4 runs (70 atoms): from 10 s (16 k-points, 2 steps) to 26 s (72 k-points, 2 steps) on 16 vCPUs (AMD EPYC), summing to 85 s.", "r²SCAN+rVV10 single point with band energies, 3 runs (70 atoms, 16 k-points): from 9 s (bands at 15 k-points) to 30 s (bands at 75 k-points) on 16 vCPUs (AMD EPYC), summing to 60 s.", "Together these used 63 vCPU-minutes."]}}